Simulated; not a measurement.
{"formula": "ZnTaO3F", "space_group": "P-1", "property": "point defect", "of": {"defect": "Al on Zn's site"}, "method": {"name": "HSE06 supercell at one k-point, with the atoms held where r²SCAN left them after a search in PBEsol, and corrected for its size", "program": "VASP 6.6.1, with our DFT code for the band gap and the permittivities, and pydefect 0.10.1 for the correction"}, "notes": ["Charges from +1 to −1 were calculated, in a supercell of 72 atoms whose images lie 9.9 Å apart. There, at one mean-value k-point, away from Γ, VASP relaxed eleven defect structures with PBEsol, and then, with r²SCAN, the best at each charge that the defect held. A relaxation stops, often at its first step in the second functional, once it is predicted to gain under 4 meV more in the first or 8 meV in the second, and that gain is counted. One that runs out of steps may have up to 50 meV left. The size correction (after Kumagai and Oba) uses a static permittivity of 8.0 to 17.6 by axis.", "Only the nearest neighbours are listed, so longer bonds may be left out.", "In such a compound of Ta, HSE06's gap may be too wide as well as too narrow, and the levels' depths err with it.", "The remaining notes are on the crystal's structure and ground state.", "In a wide-gap oxide of Ti, V, Nb, Ta, Mo or W, the gap in r²SCAN is typically 0 to 15% below the measured edge of absorption, by our tests."], "caution": "Some of these results are doubtful; see the notes after them.", "values": {"host_band_gap_eV": 5.98, "stable_charges": [1, 0], "further_charges_may_be_stable": true, "transition_levels": [{"charges": "+1/0", "above_valence_band_eV": 5.26, "below_conduction_band_eV": 0.71}]}, "structure": {"cell": {"a": 3.788, "b": 6.655, "c": 6.503, "alpha": 69.05, "beta": 88.51, "gamma": 87.3}, "sites": [["Zn", "2i", 0.1253, 0.3488, 0.2076], ["Ta", "2i", 0.2494, 0.1603, 0.7856], ["O", "2i", 0.212, 0.384, 0.9021], ["O", "2i", 0.2431, 0.3097, 0.4955], ["O", "2i", 0.2504, 0.9191, 0.1417], ["F", "2i", 0.2679, 0.8665, 0.739]], "relaxed_in": "r²SCAN", "starting_structure": "a calculated one from the Open Quantum Materials Database"}, "ground_state": {"method": "r²SCAN", "program": "our DFT code", "energy_above_hull_meV_per_atom": 33, "magnetic_order": "none"}, "notes_on_the_results": {"notes": ["VASP then ran HSE06 on three of the defect's structures and on the perfect cell, with the atoms held. Those are the states that were stable in r²SCAN or might become so, and the hybrid hasn't tested any other charge. The valence-band top is the perfect cell's highest level, moved by r²SCAN's step from its k-point to the true top, and the gap of 6.0 eV is HSE06's by our DFT code. These values leave out spin–orbit coupling, which narrows the ground state's gap by 0.02 eV.", "As the Fermi level rises through the gap, the defect's charge goes from +1 to 0. (+1/0) lies 5.26 eV above the valence-band top and 0.71 eV below the conduction-band bottom. No negative state was found to be stable in the gap (but no starting structure put a second electron into the first one's distortion).", "Counting from the valence-band top, the study from r²SCAN's energies, in the same gap, has (+1/0) at 4.83 eV. That study's energy at a charge of 0 isn't plain r²SCAN's, whose self-interaction tends to spread a carrier. The trapped electron's energy is taken from its orbital, as calculated in the same structure without that carrier.", "At a charge of +1, it has 3 O at 1.79 to 1.92 Å and 2 F at 1.79 to 1.94 Å, where Zn had 3 O at 1.86 to 2.06 Å and 1 F at 2.05 Å. At a charge of 0, with one unpaired electron and 77% of the atoms' spin on one Ta, it has 3 O at 1.76 to 1.80 Å and 1 F at 1.76 Å, where Zn had 3 O at 1.86 to 2.06 Å and 1 F at 2.05 Å, and lies 0.3 Å off the site.", "With self-interaction taken out, the study in r²SCAN traps an electron 1.14 eV from the conduction-band bottom, at a charge of 0. Methods can differ by half an eV or more on such a carrier, even on one structure.", "At a charge of −1 the extra electrons spread widely from each of the search's usual starting structures that settled in PBEsol, whose conduction band lies too low. So four distorted starting structures were relaxed again at a k-point where that band lies 0.09 eV higher. None gave a settled structure with those electrons localised in the gap. A DX centre isn't ruled out."], "on_the_method": {"known_error": "Twenty donors' levels were 0.13 eV from measured ones on average, but the eight deeper than 0.1 eV were 0.3 off and the worst 1.2."}}, "run_times": {"this_property": ["Our DFT code, r²SCAN single point (12 atoms, 54 k-points): 10 s on 4 vCPUs (AMD EPYC).", "Our DFT code, HSE06 single point with band energies (12 atoms, 45 k-points, bands at 8 k-points): 94 s on 16 vCPUs (AMD EPYC).", "Our DFT code, r²SCAN single point with band energies (12 atoms, 128 k-points, bands at 4 k-points): 14 s on 4 vCPUs (AMD EPYC).", "Our DFT code, r²SCAN DFPT Γ-point phonons, permittivity and Born charges with their ground state (12 atoms, 54 k-points, further k-points of its own for the field's response): 24 s on 16 vCPUs (AMD EPYC).", "pydefect, finite-size charge corrections, 22 runs: 2 to 4 s each on 4 vCPUs, summing to 58 s.", "Its runs, timed or not, include those on the perfect crystal, and the semilocal search for the defect's structures."]}}